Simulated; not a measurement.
{"formula": "Zn2GeO4", "space_group": "R-3", "property": "an insulator's quasiparticle gap, as photoemission measures it", "method": {"name": "G₀W₀, starting from the crystal as relaxed in r²SCAN", "program": "dft", "settings": {"start": "HSE06"}, "as_run": ["G₀W₀ from HSE06, by the DFT code, on the structure that r²SCAN relaxed in the DFT code, with the screening's full dependence on frequency and without spin–orbit coupling or phonons. G₀W₀'s gap includes the effect of the self-energy's off-diagonal terms."], "by_quantity": ["band gap, least direct gap: G₀W₀ from HSE06"], "in_general": "One step of many-body perturbation theory corrects a starting functional's band edges for screened exchange and correlation. Excitons, phonons and spin–orbit coupling, which usually lower absorption edges, are left out. Started from r²SCAN it averaged 0.1 eV above 24 simple solids' measured gaps, and started from HSE06 0.3, scattering by 0.2. Those tests extrapolated the basis, where this calculation takes the DFT code's correction for it, and their errors needn't hold where compact d or f levels form a band edge. None of these tests had the self-energy's off-diagonal terms. The DFT code calculates the quasiparticle levels. Our own scripts extrapolate them in k-points, apply the DFT code's correction for the incomplete basis and the effect of its off-diagonal terms, interpolate the corrections onto the crystal's denser bands, and for heavy atoms may estimate spin–orbit coupling from its effect in r²SCAN."}, "caution": "Some of these results are doubtful; see the notes after them.", "structure": {"cell": {"a": 14.249, "c": 9.516}, "sites": [["Zn", "18f", 0.0215, 0.2117, 0.0843], ["Zn", "18f", 0.0243, 0.2152, 0.4172], ["Ge", "18f", 0.0196, 0.2143, 0.7498], ["O", "18f", 0.0027, 0.3279, 0.7485], ["O", "18f", 0.0842, 0.2088, 0.9037], ["O", "18f", 0.0877, 0.2106, 0.5976], ["O", "18f", 0.1015, 0.2142, 0.2501]], "relaxed_in": "r²SCAN", "starting_structure": "a measured one from the Crystallography Open Database"}, "values": {"band_gap_by_G₀W₀_from_HSE06_in_eV": 5.64, "least_direct_gap_by_G₀W₀_from_HSE06_in_eV": 5.64, "excess_of_the_least_direct_gap_over_the_band_gap_by_G₀W₀_from_HSE06_in_eV": 0}, "notes_on_the_results": {"notes": ["G₀W₀ from HSE06, by the DFT code, on the structure that r²SCAN relaxed in the DFT code, with the screening's full dependence on frequency and without spin–orbit coupling or phonons. G₀W₀'s gap includes the effect of the self-energy's off-diagonal terms.", "Band gap by G₀W₀: 5.64 eV, direct, at Γ. Other k-points, in another valley or along a flat band, lie so near an edge in energy that whether the gap is direct is too close to tell. Taken at face value, the valence band is 0.04 eV lower at the zone-boundary point k = (0.5, 0.5, 0) than at Γ. Here k is in the reciprocal axes of the conventional cell.", "In HSE06, G₀W₀'s two edge states lie 4.07 eV apart. With bare exact exchange in place of HSE06's exchange and correlation they would lie 13.0 eV apart, so screening and the bands' mixing together take back 7.3 eV. The quasiparticles' weights Z are 0.80 at the top and 0.86 at the bottom.", "Convergence: 8 k-points, with the screening and the empty bands cut off at 100 eV, give an unconverged 5.09 eV between the two states that form the edges once the basis is corrected, but before the bands mix. Extrapolating the mesh, from 4 and 8 points, changes that by −0.01 eV. The DFT code's own correction for the incomplete basis, taken from two further runs on that finer mesh, one without it and one with it and with the program's own choice of bands and screening cutoff, changes it by +0.58 eV. The self-energy's off-diagonal terms, which let the bands mix, are from one more run on that mesh, and change the gap by −0.02 eV. The numerical error is about ±0.25 eV, mostly from the basis. That error's share from the basis isn't measured for this crystal, but is taken as 40% of the correction, and at least 0.25 eV. That of the mixing isn't estimated, and is left out.", "Where HSE06 mixes Zn's filled 3d levels into the valence top, the off-diagonal terms can undo part of that and raise the top, though no second code has checked by how much. The weights Z, the gaps between the same states and any remark on the bands' order are for the states before they mix. The compact d levels of Zn converge very slowly with the basis in GW, so where they form a band edge, the gap rests on the DFT code's correction for that basis, and may be off by a few tenths of an eV. But its accuracy isn't established for Zn, where the error may be larger. Spin–orbit coupling changes r²SCAN's gap by under 0.02 eV.", "The self-energy's off-diagonal terms, which G₀W₀ usually leaves out, are included here. They change its band gap by −0.02 eV, and that figure may be off by an amount that isn't measured for this crystal."], "on_the_method": {"caveats": ["Where HSE06 mixes Zn's filled 3d levels into the valence top, the off-diagonal terms can undo part of that and raise the top, though no second code has checked by how much. The weights Z, the gaps between the same states and any remark on the bands' order are for the states before they mix. The compact d levels of Zn converge very slowly with the basis in GW, so where they form a band edge, the gap rests on the DFT code's correction for that basis, and may be off by a few tenths of an eV. But its accuracy isn't established for Zn, where the error may be larger.", "The self-energy's off-diagonal terms, which G₀W₀ usually leaves out, are included here. They change its band gap by −0.02 eV, and that figure may be off by an amount that isn't measured for this crystal.", "The numerical error is about ±0.25 eV, mostly from the basis. That error's share from the basis isn't measured for this crystal, but is taken as 40% of the correction, and at least 0.25 eV. That of the mixing isn't estimated, and is left out."], "uncertainty_of_the_calculation": {"band gap": "0.25 eV"}}}, "run_times": {"this_calculation": ["G₀W₀@HSE06 quasiparticle energies with their ground state (42 atoms, 4 k-points, 1,452 bands, 100 eV screening cutoff): 87 s on 16 vCPUs (Intel Xeon).", "G₀W₀@HSE06 quasiparticle energies with their ground state (42 atoms, 2×2×2 k-mesh, 1,452 bands, 100 eV screening cutoff): 81 s on 60 vCPUs (AMD EPYC).", "G₀W₀@HSE06 quasiparticle energies without the basis correction, with their ground state (42 atoms, 2×2×2 k-mesh, 1,452 bands, 100 eV screening cutoff): 80 s on 16 vCPUs (Intel Xeon).", "G₀W₀@HSE06 quasiparticle energies with the basis correction, with their ground state (42 atoms, 2×2×2 k-mesh, 917 bands, 101 eV screening cutoff): 62 s on 16 vCPUs (Intel Xeon).", "G₀W₀@HSE06 quasiparticle energies with the basis correction and off-diagonal terms, with their ground state (42 atoms, 2×2×2 k-mesh, 917 bands, 101 eV screening cutoff): 1.9 min on 16 vCPUs (Intel Xeon).", "r²SCAN single point with band energies (42 atoms, 3×3×3 k-mesh, bands at 1 k-point): 9 s on 16 vCPUs (Intel Xeon).", "r²SCAN+SOC single point with band energies (42 atoms, 3×3×3 k-mesh, with a search for the band edges over many further k-points): 27 s on 16 vCPUs (AMD EPYC).", "Together these used 3.0 vCPU-hours."]}}